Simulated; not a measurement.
{"formula": "YbCo6Ge6", "space_group": "P6/mmm", "property": "orbital make-up of the electronic states", "method": {"name": "r²SCAN, with Löwdin's projections of the states", "program": "our DFT code", "known_error": "In our tests on 61 crystals, our DFT code and VASP agreed within 0.05 eV on a centre and 1 point on a share nine times in ten, but another choice of orbitals often changes a share by 10 to 60% of itself, and typically moves a centre by 0.1 eV, or by 0.3 for an early metal's d and 0.7 for a metal's p."}, "notes": ["Our DFT code projects the states on free atoms' orbitals, made orthogonal by Löwdin's method, and our own script averages over energy, so counts and shares are approximate.", "A shell's centre is the mean energy of the middle 80% of its filled states, over all its element's atoms, and its marks are the means around their 10% and 90% points. Its count includes its share of the bonds, so a formally empty shell has one too.", "Energies are from the Fermi level, and states are counted down to −12 eV, or −17 for Yb 5d, Ge 4s and Ge 4p. A shell may have gaps between its marks, so its centre is a mean and needn't be a level. Weight in a distant band can pull a mark far out, and the centre too.", "Densities of states are of both spins, and are converged to about 5%, except beside narrow peaks and in dips. Those at the Fermi level are averaged over about 0.1 eV, so beside a steep edge they take in its tail.", "The rest of the states lies in shells that aren't named, such as most elements' outer s, or in no orbital, as between the atoms. Most metals' empty p shells aren't projected on, so their neighbours' counts and shares take in part of that weight.", "The d shell of Yb is wide enough to take in part of the neighbours' states, so its weight in the filled states and at the Fermi level can be too high.", "These states are calculated without spin–orbit coupling, which would split Yb 4f.", "The remaining notes are on the crystal's structure and ground state.", "r²SCAN binds trivalent Yb too weakly, by about 0.6 eV for each Yb atom beyond its usual error, and divalent YbCl₂ by 0.4, in our tests against measurement. It also puts Yb's filled 4f levels too high, which narrows the gap of a compound of divalent Yb or closes it. r²SCAN puts the magnetic metals Cr, Fe and Co too low in energy beside many of their compounds, so one that has been made can seem unstable, most of all where that element is among its competing phases.", "A non-collinear magnetic order, of which none was calculated, may be lower.", "r²SCAN can give a metal moments that are too large, or that the real one lacks, and can choose the wrong order."], "caution": "The crystal's structure or ground state is in some doubt; see the notes after the results.", "values": {"filled_shells": {"Yb 5d": {"electrons_per_atom": 2.5, "centre_eV": -4.99, "lower_mark_eV": -10.7, "upper_mark_eV": -1.3}, "Yb 4f": {"electrons_per_atom": 13.7, "centre_eV": -0.36, "lower_mark_eV": -0.5, "upper_mark_eV": -0.3}, "Co 3d": {"electrons_per_atom": 7.9, "centre_eV": -2.27, "lower_mark_eV": -4.3, "upper_mark_eV": -0.8}, "Ge 4s": {"electrons_per_atom": 1.4, "centre_eV": -9.34, "lower_mark_eV": -12.1, "upper_mark_eV": -4.5}, "Ge 4p": {"electrons_per_atom": 2.8, "centre_eV": -4.2, "lower_mark_eV": -8.4, "upper_mark_eV": -1.5}}, "states_at_the_fermi_level_per_eV_per_atom": 0.5, "mean_states_per_eV_per_atom_in_ranges_from_the_fermi_level": {"−1.5 to 0 eV": 1.61, "−0.3 to 0 eV": 0.86, "0 to 0.3 eV": 0.5, "0 to 1.5 eV": 0.59}, "shares_at_the_fermi_level_percent": {"Co 3d": 63, "Ge 4p": 15, "Yb 4f": 14, "Yb 5d": 3, "Ge 4s": 2, "the rest": 3}, "states_at_the_fermi_level_per_eV_per_atom_of_its_element": {"Yb 5d": 0.21, "Yb 4f": 0.89, "Co 3d": 0.69, "Ge 4s": 0.022, "Ge 4p": 0.16}}, "structure": {"cell": {"a": 5.063, "c": 7.847}, "sites": [["Yb", "1a", 0, 0, 0], ["Co", "6i", 0.5, 0, 0.2517], ["Ge", "2c", "1/3", "2/3", 0], ["Ge", "2d", "1/3", "2/3", 0.5], ["Ge", "2e", 0, 0, 0.3444]], "relaxed_in": "r²SCAN", "starting_structure": "a calculated one from the Materials Project"}, "ground_state": {"method": "r²SCAN", "program": "our DFT code", "energy_above_hull_meV_per_atom": 62, "magnetic_order": "antiferromagnetic"}, "notes_on_the_results": {"notes": ["Within 1.5 eV of the Fermi level the density of states, per eV and atom and averaged over about 0.1 eV, is highest (4.82) at −0.35 eV. It stays above half of that from −0.47 to −0.23 eV. Within 1.5 eV of the Fermi level it is lowest (0.36) at the upper end of that range.", "The remaining notes are on the crystal's structure and ground state.", "In its magnetic order, a distortion strains the crystal by up to 1.0% and shifts atoms by up to 0.01 Å, which is averaged out in the structure that is given.", "Spin–orbit coupling takes the ground state's density of states at the Fermi level from 0.50 to 0.71 per eV per atom. So large a change may come from a sharp peak, and is then unreliable."]}, "run_times": {"this_property": ["Our DFT code, r²SCAN single point with density of states (13 atoms, 320 k-points, 2,025-point k-mesh for the density of states, spin-polarised): 4.1 min on 16 vCPUs (AMD EPYC)."]}}